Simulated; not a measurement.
{"formula": "SnSiS3", "space_group": "P2_1/c", "property": "band gap", "method": {"name": "HSE06, without phonons or spin–orbit coupling, but for the values that name the coupling", "program": "dft", "known_error": "In our tests on 150 semiconductors to which it gave 1 to 4 eV, HSE06 missed the measured gap by 0.3 eV on average, and was up to about 1 eV too narrow in ionic ones."}, "notes": ["The change that spin–orbit coupling makes to the gap is from HSE06 made self-consistent with it.", "Coordinates of k are in the reciprocal axes of the conventional cell."], "values": {"band_gap_eV": 2.49, "gap_type": "direct", "valence_top_at": "zone-boundary point k = (0.5, 0, 0)", "conduction_bottom_at": "zone-boundary point k = (0.5, 0, 0)", "least_direct_gap_eV": 2.49, "band_gap_with_spin_orbit_eV": 2.46, "least_direct_gap_with_spin_orbit_eV": 2.46}, "structure": {"cell": {"a": 7.249, "b": 10.421, "c": 6.641, "beta": 105.9}, "sites": [["Sn", "4e", 0.134, 0.0671, 0.2861], ["Si", "4e", 0.3073, 0.7156, 0.4839], ["S", "4e", 0.0551, 0.6739, 0.9043], ["S", "4e", 0.2233, 0.5215, 0.4229], ["S", "4e", 0.4967, 0.7295, 0.7979]], "relaxed_in": "r²SCAN+rVV10", "starting_structure": "a calculated one from the Alexandria database"}, "ground_state": {"method": "r²SCAN+rVV10", "program": "dft", "energy_above_hull_meV_per_atom": 0, "band_gap_eV": 2.03, "band_gap_with_spin_orbit_eV": 2.01, "magnetic_order": "none"}, "run_times": {"this_property": ["HSE06 single point with band energies (20 atoms, 24 k-points, bands at 4 k-points): 27 s on 32 vCPUs (AMD EPYC).", "HSE06 single point (20 atoms, 8 k-points): 13 s on 16 vCPUs (AMD EPYC).", "HSE06+SOC single point (20 atoms, 8 k-points): 86 s on 16 vCPUs (AMD EPYC).", "Together these used 41 vCPU-minutes."]}}